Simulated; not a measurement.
{"formula": "FeVTe2", "space_group": "Pmna", "property": "one free layer's structure and bands, and the energy to peel it off the crystal", "method": {"name": "r²SCAN+rVV10", "program": "dft", "known_error": "Layers with moments or a Hubbard U are all but untested against measurement, and in our tests of r²SCAN+rVV10 on others its exfoliation energies lay within the wide scatter of measurements for three crystals and 35% under the one measurement for a fourth, and of gapless layers only graphene has been compared, whose work function it put 0.3 eV too low."}, "notes": ["The layer's values leave out spin–orbit coupling.", "The free layer keeps the order of spins that it has within the crystal, though the crystal as a whole is antiferromagnetic, and no other was tried.", "r²SCAN can give a metal moments that the real one lacks, so the layer's may be false, and so may the bands that it has with them.", "The shortest contact between the crystal's layers is Te–Te.", "The layer was relaxed with about 14 Å of vacuum between its images, keeping its symmetry, and wasn't tested for distortions or unstable vibrations. Its cell is converged to about 0.3% by its stress, with any steps made between relaxations in fixed cells.", "The space group and the ground state are the bulk crystal's, as are the sizes of the errors in the later notes, though their warnings about the method hold for the layer too.", "The remaining notes are on the crystal's structure and ground state.", "The ground state's band edges weren't searched for again with spin–orbit coupling, so its gap with that may be too wide. The ground state's two gaps alone don't show whether spin–orbit coupling has inverted the bands.", "r²SCAN+rVV10 can give a metal moments that are too large, or that the real one lacks, and can choose the wrong order.", "r²SCAN puts the magnetic metals Cr, Fe and Co too low in energy beside many of their compounds, so this crystal's energy above the hull may be too high."], "caution": "The crystal's structure or ground state is in some doubt; see the notes after the results.", "values": {"exfoliation_energy_meV_per_Å2": 21.3, "exfoliation_energy_meV_per_atom": 69, "layer_band_gap_eV": 0.0, "layer_work_function_eV": 4.64, "layer_magnetic_order": "ferrimagnetic", "layer_net_moment_μB_per_formula_unit": 0.99, "layer_thickness_between_outermost_nuclei_Å": 4.5, "layer_strain_when_freed_percent": {"least": 0.0, "greatest": 0.2}, "layer_spacing_in_the_crystal_Å": 7.27, "shortest_contact_between_layers_Å": 4.01}, "structure": {"free_layer": {"layer_group_in_its_standard_setting": "pman", "cell": {"a": 6.382, "b": 8.189, "gamma": 90.0}, "columns": ["element", "x", "y", "height_Å", "moment_within_its_sphere_μB"], "atoms": [["Fe", 0.1254, 0.0, -0.853, 2.9], ["Fe", 0.3746, 0.5, -0.853, 2.9], ["Fe", 0.6254, 0.5, 0.853, 2.9], ["Fe", 0.8746, 0.0, 0.853, 2.9], ["V", 0.0, 0.2953, 0.0, -2.08], ["V", 0.0, 0.7047, 0.0, -2.08], ["V", 0.5, 0.2047, 0.0, -2.08], ["V", 0.5, 0.7953, 0.0, -2.08], ["Te", 0.25, 0.25, -2.248, 0.1], ["Te", 0.25, 0.75, -2.248, 0.1], ["Te", 0.7274, 0.0, -1.577, 0.14], ["Te", 0.7726, 0.5, -1.577, 0.14], ["Te", 0.2274, 0.5, 1.577, 0.14], ["Te", 0.2726, 0.0, 1.577, 0.14], ["Te", 0.75, 0.25, 2.248, 0.1], ["Te", 0.75, 0.75, 2.248, 0.1]], "relaxed_in": "r²SCAN+rVV10"}, "bulk_crystal": {"cell": {"a": 8.192, "b": 7.273, "c": 6.369}, "sites": [["Fe", "4h", 0, 0.1178, 0.1254], ["V", "4e", 0.2951, 0, 0], ["Te", "4g", 0.25, 0.3099, 0.25], ["Te", "4h", 0, 0.2162, 0.7274]], "relaxed_in": "r²SCAN+rVV10", "starting_structure": "a calculated one from the Open Quantum Materials Database"}}, "ground_state": {"method": "r²SCAN+rVV10", "program": "dft", "energy_above_hull_meV_per_atom": 67, "magnetic_order": "antiferromagnetic", "kind_of_order_is_decided_in_this_method": false}, "notes_on_the_results": {"notes": ["The layer's bands touch or nearly do, so in this method any gap is under 0.05 eV.", "The remaining notes are on the crystal's structure and ground state.", "Another structure of this formula, one from Alexandria in space group P2_1/c, lies 19 meV per atom below the crystal.", "The magnetic order is undecided, since the lowest states are too close to rank with confidence.", "The ground state's bands, in r²SCAN+rVV10, touch or overlap only slightly, and that functional can close a real gap."]}, "run_times": {"this_property": ["r²SCAN+rVV10 single point, 11 runs (spin-polarised): from 36 s (16 atoms, 63 k-points, cell with vacuum) to 8.4 min (32 atoms, 315 k-points) on 16 vCPUs (AMD EPYC), summing to 40 min.", "r²SCAN+rVV10 relaxation in a fixed cell, 4 runs (16 atoms, 63 k-points, spin-polarised, cell with vacuum, 4 steps): 40 to 49 s each on 16 vCPUs (AMD EPYC), summing to 3.0 min.", "r²SCAN+rVV10 single point with band energies, 2 runs (16 atoms, 63 k-points, spin-polarised, cell with vacuum): 54 s (bands at 16 k-points) and 93 s (bands at 80 k-points) on 16 vCPUs (AMD EPYC).", "Together these used 12 vCPU-hours."]}}